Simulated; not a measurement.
{"formula": "CaGa2S4", "space_group": "P2_1/c", "property": "relaxed structure and formation energy", "method": {"name": "r²SCAN", "program": "dft", "known_error": "On compounds other than oxides and halides in our tests, it missed measured formation enthalpies by 0.06 eV per atom and volumes by 1.6% on average. Its competing phases and elements may have used any of our builds. Put on one zero, their energies agreed within 0.13 meV per atom in nine of ten, but about one magnetic run in fifty ended in another state."}, "notes": ["A learned potential took the relaxation's first steps, and DFT finished it. No distortion of lower symmetry was looked for, except any that an order of spins or orbitals brings, so the crystal may be unstable against one.", "The hull is built from a list of measured and predicted phases of these elements, in the same method. Most of those were relaxed by a learned potential and then loosely by DFT, which in a few left the potential's cell as it was.", "A label such as Ca1 counts that element's sites, in the structure's order.", "The formation energy is relative to fcc Ca, α-Ga and orthorhombic S₈.", "The gap in r²SCAN is typically 20 to 30% too narrow, by our tests."], "structure": {"cell": {"a": 7.262, "b": 27.129, "c": 6.862, "beta": 109.4}, "sites": [["Ca", "4e", 0.0464, 0.1931, 0.0995], ["Ca", "4e", 0.3268, 0.5708, 0.9432], ["Ga", "4e", 0.0167, 0.0645, 0.2328], ["Ga", "4e", 0.2687, 0.0519, 0.9454], ["Ga", "4e", 0.291, 0.1502, 0.631], ["Ga", "4e", 0.4488, 0.7347, 0.0814], ["S", "4e", 0.0106, 0.5973, 0.5857], ["S", "4e", 0.0195, 0.6302, 0.0723], ["S", "4e", 0.215, 0.5144, 0.2362], ["S", "4e", 0.2421, 0.7469, 0.7544], ["S", "4e", 0.2636, 0.2207, 0.8076], ["S", "4e", 0.3141, 0.0292, 0.282], ["S", "4e", 0.4297, 0.1576, 0.3733], ["S", "4e", 0.489, 0.0982, 0.8609]], "relaxed_in": "r²SCAN", "before_relaxation": {"source": "a measured one from the Crystallography Open Database", "space_group": "P2_1/c", "cell": {"a": 7.231, "b": 27.069, "c": 6.841, "beta": 109.41}, "sites": [["Ca", "4e", 0.0433, 0.1932, 0.0966], ["Ca", "4e", 0.3266, 0.5709, 0.9424], ["Ga", "4e", 0.0151, 0.0642, 0.2335], ["Ga", "4e", 0.2712, 0.0522, 0.9476], ["Ga", "4e", 0.2904, 0.1502, 0.6316], ["Ga", "4e", 0.4502, 0.7343, 0.0824], ["S", "4e", 0.0106, 0.5972, 0.5853], ["S", "4e", 0.0215, 0.63, 0.0712], ["S", "4e", 0.2165, 0.5137, 0.2356], ["S", "4e", 0.2425, 0.7468, 0.7552], ["S", "4e", 0.2617, 0.221, 0.8065], ["S", "4e", 0.314, 0.0292, 0.2833], ["S", "4e", 0.4278, 0.157, 0.3722], ["S", "4e", 0.4921, 0.0991, 0.8651]]}}, "values": {"formation_energy_eV_per_atom": -1.314, "energy_above_hull_meV_per_atom": 0, "cohesive_energy_eV_per_atom": 4.11, "band_gap_eV": 2.82, "gap_is_direct": true, "least_direct_gap_eV": 2.82, "density_g_per_cm3": 3.21, "volume_Å3_per_atom": 22.77, "magnetic_order": "none", "dimensions_of_bonding": 3, "is_polar": false, "nearest_neighbours_Å": {"Ga–S": 2.23, "Ca–S": 2.84}, "neighbours": {"Ca1": "7 S at 2.86 to 3.07 Å", "Ca2": "7 S at 2.84 to 3.11 Å", "Ga1, Ga2, Ga3 and Ga4": "4 S at 2.23 to 2.32 Å [GaS₄ tetrahedron, angles 94 to 123°]", "S1, S2, S4, S6 and S7": "2 Ga at 2.25 to 2.32 Å (85 to 105° apart) and 2 Ca at 2.84 to 3.11 Å", "S3 and S8": "2 Ga at 2.23 to 2.26 Å (101 to 114° apart) and 1 Ca at 2.85 to 2.92 Å", "S5": "2 Ga at 2.31 Å (112° apart) and 2 Ca at 2.92 and 3.03 Å"}, "shortest_distances_of_other_pairs_Å": {"Ga–Ga": 3.12, "Ca–Ga": 3.63}, "lowest_mixture_of_other_formulas": [{"formula": "Ga2S3", "space_group": "Cc", "share_of_atoms": 0.714, "formation_energy_eV_per_atom": -0.813, "structure_is_from": "the Materials Project"}, {"formula": "CaS", "space_group": "Fm-3m", "share_of_atoms": 0.286, "formation_energy_eV_per_atom": -2.461, "structure_is_from": "the Materials Project"}], "energy_above_that_mixture_meV_per_atom": -31}, "measured": ["Measured at 270 K: a = 7.231 Å, b = 27.069 Å, c = 6.841 Å and β = 109.41° (Suzuki et al., Acta Crystallographica E, 2012; COD 2235282). The relaxed volume is 1.0% larger. In the measured cell, the relaxed fractional coordinates put every atom within 0.04 Å of its measured place.", "Measured on CaGa2S4 (orthorhombic, Fddd): band gap 4.2 eV.", "Measured: volume 22.55 Å³/atom (270 K, diffraction)."], "notes_on_the_results": {"notes": ["Through its 7 S, Ca1 shares edges with 2 Ca and 4 Ga, and corners with 3 Ca and 6 Ga. Through its 7 S, Ca2 shares edges with 1 Ca and 2 Ga, and corners with 3 Ca and 10 Ga. Through its 4 S, each Ga shares edges with 0 to 2 Ca and 0 to 1 Ga, and corners with 3 to 6 Ca and 2 to 4 Ga (Ga–S–Ga 101 to 114°).", "Another structure of this formula, one from the Materials Project in space group Fddd, lies 5 meV per atom below the crystal, which counts as a tie, and its volume is about 3% smaller.", "The relaxed crystal is itself among the listed phases, one from the Materials Project, and the Materials Project or the COD lists a sample in its space group.", "No moments survive from a start with parallel spins.", "The band gap is direct, at Γ."]}, "run_times": {"relaxation_and_ground_state": ["The learned potential PET-MAD, first guess at the structure, which DFT may not use (56 atoms): 15 s on 4 vCPUs (AMD EPYC).", "r²SCAN single point, 2 runs (56 atoms): 22 s (12 k-points, spin-polarised) and 25 s (30 k-points) on 16 vCPUs (AMD EPYC).", "r²SCAN relaxation (56 atoms, 12 k-points, 5 steps): 20 s on 16 vCPUs (AMD EPYC).", "r²SCAN single point with band energies, 2 runs (56 atoms, 12 k-points): 21 s (bands at 10 k-points) and 68 s (bands at 55 k-points) on 16 vCPUs (AMD EPYC).", "Together these used 43 vCPU-minutes."]}}